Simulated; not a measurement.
{"formula": "BeZnGe2As4", "space_group": "I-4", "property": "point defect", "of": {"defect": "Be vacancy"}, "method": {"name": "HSE06 supercell at one k-point, with the atoms held where r²SCAN left them after a search in PBEsol, and corrected for its size", "program": "VASP 6.6.1, with our DFT code for the band gap and the permittivities, our DFT code for the step to the valence-band top, and pydefect 0.10.1 for the correction", "known_error": "This sort of defect wasn't checked systematically, but donors' levels deeper than 0.1 eV were 0.3 eV from measured ones on average, and anion vacancies' 0.5 eV. Any check of this hybrid's levels against measurement, here or in the notes, used r²SCAN's step from the supercell's highest filled level to the valence-band top. None was repeated with the hybrid's own step, which is used here. That step is calculated in our DFT code, and is taken to be the same in VASP."}, "notes": ["Charges from +2 to −2 were calculated, in a supercell of 48 atoms whose images lie 10.3 Å apart. There, at one mean-value k-point, away from Γ, VASP relaxed 15 defect structures with PBEsol, and then, with r²SCAN, the best at each charge that the defect held. A relaxation stops, often at its first step in the second functional, once it is predicted to gain under 4 meV more in the first or 8 meV in the second, and that gain is counted. One that runs out of steps may have up to 50 meV left. The size correction (after Kumagai and Oba) uses a static permittivity of 13.4 to 13.7 by axis.", "At a charge of 0 or above, the vacancy's holes can bond the anions around it in many ways. So further starting structures brought those anions together, or moved one towards the empty site. The most promising new structures, if any, were also relaxed in r²SCAN, and count where it finds them clearly lower. A still lower one isn't ruled out."], "caution": "Some of these results are doubtful; see the notes after them.", "structure": {"cell": {"a": 5.53, "c": 11.049}, "sites": [["Be", "2a", 0, 0, 0], ["Zn", "2c", 0, 0.5, 0.25], ["Ge", "2b", 0, 0, 0.5], ["Ge", "2d", 0, 0.5, 0.75], ["As", "8g", 0.2363, 0.2369, 0.12]], "relaxed_in": "r²SCAN", "starting_structure": "a calculated one from the Open Quantum Materials Database"}, "values": {"host_band_gap_eV": 1.3, "stable_charges": [0, -1, -2], "further_charges_may_be_stable": true, "transition_levels": [{"charges": "0/-1", "above_valence_band_eV": null, "below_conduction_band_eV": null}, {"charges": "-1/-2", "above_valence_band_eV": null, "below_conduction_band_eV": null}]}, "ground_state": {"method": "r²SCAN", "program": "our DFT code", "energy_above_hull_meV_per_atom": 9, "magnetic_order": "none"}, "notes_on_the_results": {"notes": ["VASP then ran HSE06 on three of the defect's structures and on the perfect cell, with the atoms held. Those are the states that were stable in r²SCAN or might become so, and the hybrid hasn't tested any other charge. The valence-band top is the perfect cell's highest level, moved by HSE06's own step from its k-point to the true top, and the gap of 1.3 eV is HSE06's by our DFT code. The step from the perfect cell's highest filled level to the valence-band top is 0.25 eV, by two HSE06 runs in our DFT code on r²SCAN's structures: the perfect supercell at its one k-point, and the crystal's own cell on a k-mesh. Having only one k-point shifts that level, usually downwards through the exact exchange, and counting the step from it cancels that error.", "A carrier is widely spread in the hybrid. In so small a cell its exchange with itself and the size correction then make its level too deep, so that isn't settled. In our tests such acceptors came out 0.15 to 0.35 eV deeper than measured.", "As the Fermi level rises through the gap, the defect's charge goes from 0 to −1, then −2. (0/−1) isn't settled: at a charge of 0, a further hole may well be held like the one before it, but this method can't show by how much. (−1/−2) isn't settled, and came out 0.49 eV above the valence-band top and 0.82 eV below the conduction-band bottom. It isn't known whether the defect can turn positive.", "Counting from the valence-band top, the study from r²SCAN's energies, in the same gap, has (0/−1) shallow, about 0.026 eV from the valence-band top by a hydrogen-like model; (−1/−2) shallow, about 0.1 eV from the valence-band top by a hydrogen-like model.", "At a charge of −2, its 4 nearest As (at first 2.28 Å away) move about 0.15 Å inwards. At a charge of −1, with one unpaired electron and 37% of the atoms' spin on five As, its 4 nearest As (at first 2.28 Å away) move about 0.2 Å inwards.", "At a charge of −1 a carrier has a wide orbital, which in so small a cell gains up to 0.13 eV too much by exchange with itself, so it may be bound that much less.", "These further numbers aren't settled. By HSE06's own states, at 0, −1 and −2, (0/−1) lies 0.33 eV inside the valence band. The energy of so spread a hole depends on the cell. At its one k-point, the perfect crystal's highest filled level lies 0.25 eV below the valence-band top, and the hole gains up to 0.13 eV by exchange with itself.", "The remaining notes are on the crystal's structure and ground state.", "At its size, the gap in r²SCAN is typically 20 to 40% too narrow, by our tests, and can be under half the real one."]}, "run_times": {"this_property": ["Our DFT code, r²SCAN single point (8 atoms, 4×4×4 k-mesh): 8 s on 4 vCPUs (AMD EPYC).", "Our DFT code, HSE06 single point with band energies (8 atoms, 5×5×5 k-mesh, bands at 3 k-points): 98 s on 16 vCPUs (AMD EPYC).", "Our DFT code, r²SCAN single point with band energies (8 atoms, 128 k-points, bands at 4 k-points): 11 s on 4 vCPUs (AMD EPYC).", "Our DFT code, r²SCAN DFPT Γ-point phonons, permittivity and Born charges with their ground state (8 atoms, 128 k-points, 432-point k-mesh for the density and further k-points of its own for the field's response): 2.1 min on 16 vCPUs (AMD EPYC).", "pydefect, finite-size charge corrections, 12 runs: 2 to 3 s each on 4 vCPUs (AMD EPYC), summing to 28 s.", "Our DFT code, HSE06 single point of the perfect supercell for the step to the valence-band top (48 atoms, 1 k-point): 8 s on 16 vCPUs (Intel Xeon).", "Our DFT code, HSE06 single point with band edges for the step to the valence-band top (8 atoms, 125 k-points): 17 s on 16 vCPUs (Intel Xeon).", "Its runs, timed or not, include those on the perfect crystal, and the semilocal search for the defect's structures."]}}